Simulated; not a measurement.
{"formula": "LaPtZn2Al", "space_group": "Imm2", "property": "optical response and colour of a metal", "method": {"name": "r²SCAN", "program": "dft", "known_error": "In our tests on 21 metals, its reflectance near 633 nm missed the measured one by 4 percentage points in the median, but by 19 to 28 in copper, TiN and AuAl₂, and in an earlier test by 38 in VN."}, "notes": ["The spectrum is that of independent particles, without local fields or spin–orbit coupling. The free electrons' damping isn't calculated, but taken as 0.1 eV. The transitions between bands are smeared by 0.1 eV, and their lifetimes, which would smooth peaks and dips, are left out.", "A reflectance is a flat surface's at normal incidence, and the colour is that of its mirror reflection in daylight. They and ε are means over polarisations. The film is free-standing and has that mean ε, and the sunlight is AM1.5G. The sphere is far smaller than the wavelength, and a value for a range is a mean over photon energy.", "r²SCAN misplaces the f levels of La, so the transitions from or to them are unreliable.", "The lowest plasmon is taken as the first energy at which ε₁ rises through zero with an ε₂ under 2, or under 5 if that zero is sharp. The strongest peak of energy loss can lie far higher. Over 8 eV ε₁ often grazes zero, so the plasmon can be many eV wide, and another zero could have counted. Its energy hasn't been tested against measurement."], "values": {"unscreened_plasma_energy_of_free_electrons_eV": 5.3, "least_unscreened_plasma_energy_over_polarisations_eV": 4.29, "polarisation_of_plasmon_and_onset": "along a", "lowest_plasmon_eV": 13.39, "interband_onset_eV": null, "reflectance_percent": {"450 nm": 51, "550 nm": 55, "633 nm": 62, "650 nm": 65}, "permittivity_at_633_nm": {"ε1": -7.5, "ε2": 11}, "interband_ε2": {"0.5 eV": 72, "0.75 eV": 64, "1 eV": 45, "1.25 eV": 28, "1.5 eV": 20, "2 eV": 11, "3 eV": 9.3, "5 eV": 6.3}, "plasmonic_quality_−ε1/ε2_at_633_nm": 0.68, "colour_CIELAB": {"L*": 80, "a*": 2, "b*": 4, "C*": 5}, "sunlight_absorbed_by_an_opaque_piece_percent": 33, "daylight_through_a_10_nm_film_percent": 33, "width_of_hyperbolic_range_eV": 0.0, "absorption_of_a_small_sphere_in_water_um2_per_um3": {"400 to 700 nm": 23, "700 to 1350 nm": 4.0}, "mean_interband_ε2_from_800_to_2500_nm": 45}, "structure": {"cell": {"a": 4.104, "b": 4.312, "c": 11.087}, "sites": [["La", "2a", 0, 0, 0], ["Pt", "2a", 0, 0, 0.3819], ["Zn", "2a", 0, 0, 0.6129], ["Zn", "2b", 0, 0.5, 0.2494], ["Al", "2b", 0, 0.5, 0.7516]], "relaxed_in": "r²SCAN", "starting_structure": "a calculated one from the Alexandria database"}, "ground_state": {"method": "r²SCAN", "program": "dft", "energy_above_hull_meV_per_atom": 58, "magnetic_order": "none"}, "notes_on_the_results": {"notes": ["The free electrons' plasma energy is 5.30 eV (6.3 along a, 5.1 along b and 4.3 along c). The plasmon is given for light polarised along a, where the crystal conducts best. With the transitions between bands, the lowest plasmon lies at 13.39 eV, where that polarisation's ε₁ rises through zero and ε₂, with the free electrons' part, is 0.82.", "Up to 8 eV, the mean ε₂ of the transitions between bands has a local peak of 9.9 at 4.3 eV. For light polarised along a, the ε₂ of the transitions between bands is already over 1 at 0.3 eV, the lowest energy that is looked at, so no onset is given. A clear window, in which it stays under 1 just above the plasmon, is looked for only where the plasmon lies under 5 eV.", "At 633 nm, by axis, ε is −11 + 9.7i along a, −8.1 + 11i along b and −3.3 + 12i along c. Depending on the polarisation, it reflects 71% along a, 63% along b and 52% along c, a contrast of 19 points.", "The absorption of a small sphere of it in water has no strong, clear peak between 0.5 and 5 eV, but rises to 80 μm² per μm³ by 5 eV. The sphere's plasmon needs ε₁ near −3.5 and a small ε₂.", "From 3.69 eV to 4.25 eV, ε₁ is negative for one polarisation and positive for another, and that is the widest of several such stretches. But to count as hyperbolic it has to be larger in size than ε₂ in both, and no such range is 0.05 eV wide. Within that stretch it comes nearest at 3.87 eV, where ε is −0.98 + 7.3i along a, −2.0 + 8.6i along b and 1.9 + 8.0i along c."]}, "run_times": {"this_property": ["r²SCAN single point with independent-particle optics (5 atoms, 576 k-points, 76 bands, k·p interpolation between the k-points): 73 s on 4 vCPUs (AMD EPYC)."]}}